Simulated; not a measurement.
{"formula": "LiAg2IrF8", "space_group": "P2/m", "property": "orbital make-up of the electronic states", "method": {"name": "r²SCAN+rVV10, with Löwdin's projections of the states", "program": "our DFT code", "known_error": "In our tests on 61 crystals, our DFT code and VASP agreed within 0.05 eV on a centre and 1 point on a share nine times in ten, but another choice of orbitals often changes a share by 10 to 60% of itself, and typically moves a centre by 0.1 eV, or by 0.3 for an early metal's d and 0.7 for a metal's p."}, "notes": ["Our DFT code projects the states on free atoms' orbitals, made orthogonal by Löwdin's method, and our own script averages over energy, so counts and shares are approximate.", "A shell's centre is the mean energy of the middle 80% of its filled states, over all its element's atoms, and its marks are the means around their 10% and 90% points. Its count includes its share of the bonds, so a formally empty shell has one too.", "What a shell has below the lowest energy that is counted, as in the 2s bands of N, O and F, is left out, so its count can be short.", "Energies are from the valence-band top, and states are counted down to −12 eV. A shell may have gaps between its marks, so its centre is a mean and needn't be a level. Weight in a distant band can pull a mark far out, and the centre too.", "The shares of the highest filled and the lowest empty state are means over any states that are degenerate with them. Those within 0.3 eV can differ, since a flatter band nearby can outweigh that state.", "The rest of the states lies in shells that aren't named, such as most elements' outer s, or in no orbital, as between the atoms. Most metals' empty p shells aren't projected on, so their neighbours' counts and shares take in part of that weight.", "These states are calculated without spin–orbit coupling, which would split Ir 5d, and could mix or swap the make-up of the band edges.", "The remaining notes are on the crystal's structure and ground state.", "The ground state's two gaps alone don't show whether spin–orbit coupling has inverted the bands.", "Without a U, the gap in r²SCAN+rVV10 of a compound with moments on an open d shell can be several times too narrow.", "The magnetic orders were compared without spin–orbit coupling, which is strong on Ir, and can change which is lowest.", "r²SCAN+rVV10 can choose the wrong magnetic order, or give one to a crystal that really has none."], "values": {"filled_shells": {"Ag 4d": {"electrons_per_atom": 9.6, "centre_eV": -1.77, "lower_mark_eV": -4.2, "upper_mark_eV": -0.7}, "Ir 5d": {"electrons_per_atom": 6.4, "centre_eV": -3.6, "lower_mark_eV": -7.4, "upper_mark_eV": -0.3}, "F 2p": {"electrons_per_atom": 5.6, "centre_eV": -4.52, "lower_mark_eV": -6.8, "upper_mark_eV": -2.0}}, "shares_within_0.3_eV_of_the_valence_band_top_percent": {"Ag 4d": 39, "F 2p": 31, "Ir 5d": 27, "the rest": 2}, "shares_within_0.3_eV_of_the_conduction_band_bottom_percent": {"Ir 5d": 39, "F 2p": 30, "Ag 4d": 30, "the rest": 2}, "shares_of_the_highest_filled_state_percent": {"Ag 4d": 46, "F 2p": 31, "Ir 5d": 21, "the rest": 2}, "shares_of_the_lowest_empty_state_percent": {"Ag 4d": 68, "F 2p": 30, "the rest": 2}}, "structure": {"cell": {"a": 4.77, "b": 6.889, "c": 5.052, "beta": 97.92}, "sites": [["Li", "1a", 0, 0, 0], ["Ag", "2l", 0.5, 0.2352, 0.5], ["Ir", "1b", 0, 0.5, 0], ["F", "2m", 0.32, 0, 0.2365], ["F", "2n", 0.3564, 0.5, 0.2473], ["F", "4o", 0.1207, 0.2933, 0.7869]], "relaxed_in": "r²SCAN+rVV10", "starting_structure": "a calculated one from the Alexandria database"}, "ground_state": {"method": "r²SCAN+rVV10", "program": "our DFT code", "energy_above_hull_meV_per_atom": 53, "magnetic_order": "antiferromagnetic"}, "run_times": {"this_property": ["Our DFT code, r²SCAN+rVV10 single point with density of states (24 atoms, 108 k-points, 528-point k-mesh for the density of states, spin-polarised): 2.1 min on 16 vCPUs (Intel Xeon)."]}}